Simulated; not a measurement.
{"material": "amorphous HfSiO₄ on GaN", "family": "amorphous insulators on GaN and silicon carbide", "design": {"channel": "GaN", "host": "Si", "guest": "Hf", "share": 0.5, "nitrogen": 0}, "what": "one cell of amorphous HfSiO₄", "formula": "Hf18O72Si18", "method": "Quenched from the melt with the learned potential PET-MAD, which also gave the vibrations, and relaxed with its cell in r²SCAN (our DFT code). The gap with vibrations is from one snapshot, so its difference from the gap at rest is noisy. A gap is at Γ. It passes over one filled level for every 20 anions, and up to as many empty ones that are spread over fewer than ten atoms. The optical permittivity is from r²SCAN in VASP.", "check_against_measurements": {"summary": "Barriers for holes were compared with 18 photoemission values from three groups, mostly of simple oxides on GaN. A change of insulator within one group's values was 0.63 eV off, against 1.03 eV for predicting no change, but among the metal oxides alone it was hardly better than predicting no change. Barriers for electrons failed the same check (1.6 eV off, no better than no change), and oxynitrides, the interface's own dipole and the other properties are unchecked.", "properties": {"barrier for holes": {"bar": "missed, with an error in a change of 0.63 eV, where 0.5 was allowed and predicting no change gives 1.03", "least_change_taken_as_resolved": "0.65 eV"}}, "failed": {"barrier for electrons": "an error in a change of 1.63 eV, against a bar of 0.50 and 1.60 for predicting no change"}}, "known_limit": "Against 12 measured cases on GaN and SiC, ten of this method's conduction edges were within about 0.8 eV, as often high as low. MgO's was about 3 eV too low, and that of an oxide of Al and Ti 1.5 eV too high. So a change in the barrier for electrons between insulators was no better than predicting none.", "caveats": ["By our own rule, a cell is partly crystallised if its cations' strongest Bragg peak is over half a perfect crystal's. Glassy ones have 0.15 to 0.4 of it, and some lie between.", "The hybrid's gaps of these glasses can miss those of real films by about 2 eV either way. Silica's is 9.9 eV against a measured 8.9 (Afanas'ev and Stesmans, 2000), and MgO's barriers on GaN are 2.3 eV for holes and 0.1 for electrons, against a measured 1.2 and 2.8 (Supardan and colleagues, 2019)."], "quench_ps": 13.8, "partly_crystallised": false, "density_g_cm3": 5.183, "optical_permittivity_zz": 2.958, "gap_ev": {"r2scan": 5.053, "hse06": 6.194, "dielectric_dependent_pbe0": 7.832, "dielectric_dependent_pbe0_with_vibrations": 7.375}, "cations": {"Hf": {"anions_around": 6.0, "median_bond_angstrom": 2.088}, "Si": {"anions_around": 4.0, "median_bond_angstrom": 1.626}}, "largest_force_left_ev_angstrom": 0.03, "structure_from_learned_potential": {"lattice_angstrom": [[11.554, 0.0, 0.0], [0.0, 11.554, 0.0], [0.0, 0.0, 11.554]], "sites_fractional": [["O", 0.9206, 0.5626, 0.9309], ["Hf", 0.7049, 0.9215, 0.5319], ["O", 0.3959, 0.328, 0.7177], ["O", 0.0589, 0.6427, 0.7699], ["Si", 0.5699, 0.296, 0.3676], ["Hf", 0.1329, 0.122, 0.015], ["O", 0.0311, 0.4807, 0.6139], ["O", 0.5866, 0.4111, 0.4463], ["Hf", 0.4958, 0.3344, 0.0744], ["O", 0.2969, 0.6906, 0.0937], ["O", 0.0067, 0.9252, 0.4914], ["O", 0.2517, 0.8282, 0.7125], ["Si", 0.789, 0.5476, 0.8813], ["O", 0.6797, 0.4081, 0.1404], ["O", 0.5228, 0.3632, 0.909], ["O", 0.9923, 0.1346, 0.4069], ["Hf", 0.1648, 0.8716, 0.5671], ["Hf", 0.2255, 0.8638, 0.0916], ["O", 0.3125, 0.8764, 0.9279], ["O", 0.3003, 0.6536, 0.8679], ["O", 0.6317, 0.6387, 0.2046], ["O", 0.6873, 0.9605, 0.7355], ["O", 0.9619, 0.2525, 0.6265], ["O", 0.4089, 0.0681, 0.7763], ["O", 0.768, 0.7902, 0.6302], ["Hf", 0.2622, 0.1616, 0.7043], ["Si", 0.0075, 0.665, 0.8951], ["O", 0.5021, 0.752, 0.3573], ["O", 0.9347, 0.7834, 0.9065], ["O", 0.786, 0.4253, 0.8173], ["O", 0.1583, 0.3998, 0.2322], ["O", 0.2379, 0.5525, 0.6567], ["O", 0.4954, 0.5219, 0.0893], ["Si", 0.4601, 0.7426, 0.4866], ["Si", 0.5249, 0.3608, 0.7705], ["Si", 0.907, 0.0706, 0.8495], ["O", 0.817, 0.165, 0.8046], ["O", 0.1996, 0.4921, 0.0052], ["O", 0.3373, 0.8205, 0.483], ["O", 0.8817, 0.9826, 0.2181], ["Si", 0.106, 0.597, 0.6453], ["O", 0.4528, 0.6199, 0.5525], ["Hf", 0.801, 0.8429, 0.798], ["O", 0.4227, 0.0069, 0.3767], ["O", 0.5369, 0.4951, 0.7132], ["O", 0.3304, 0.8445, 0.2394], ["O", 0.3564, 0.5743, 0.2894], ["O", 0.5061, 0.7945, 0.0694], ["Si", 0.6345, 0.5443, 0.1058], ["Hf", 0.9411, 0.8799, 0.0649], ["O", 0.0901, 0.1181, 0.2081], ["Si", 0.3279, 0.9066, 0.3624], ["Si", 0.4561, 0.0849, 0.49], ["Hf", 0.3728, 0.4691, 0.61], ["O", 0.4854, 0.1697, 0.0487], ["O", 0.7788, 0.4691, 0.3398], ["Si", 0.1911, 0.3835, 0.092], ["Si", 0.2364, 0.6246, 0.9885], ["O", 0.092, 0.9493, 0.0031], ["Hf", 0.5229, 0.9455, 0.743], ["O", 0.1107, 0.6935, 0.9879], ["O", 0.1774, 0.3007, 0.6462], ["Si", 0.6072, 0.8753, 0.02], ["Si", 0.7671, 0.3643, 0.2473], ["O", 0.3439, 0.1229, 0.5585], ["O", 0.023, 0.1358, 0.8855], ["O", 0.2806, 0.031, 0.0893], ["Si", 0.766, 0.8925, 0.228], ["Hf", 0.7882, 0.2994, 0.7058], ["O", 0.1017, 0.7101, 0.5625], ["O", 0.4775, 0.3287, 0.266], ["Hf", 0.0345, 0.265, 0.2915], ["O", 0.6667, 0.9357, 0.1354], ["O", 0.8565, 0.9866, 0.9513], ["O", 0.7863, 0.3771, 0.5505], ["Si", 0.7184, 0.4625, 0.4676], ["Hf", 0.6264, 0.6509, 0.6565], ["O", 0.6903, 0.2612, 0.3045], ["Hf", 0.0332, 0.9852, 0.3179], ["Hf", 0.3935, 0.0609, 0.959], ["Hf", 0.3253, 0.4174, 0.3021], ["O", 0.1422, 0.0418, 0.6441], ["O", 0.7023, 0.5875, 0.5256], ["O", 0.2556, 0.158, 0.8936], ["O", 0.5425, 0.9681, 0.9295], ["Hf", 0.459, 0.6888, 0.1994], ["O", 0.7517, 0.6469, 0.7863], ["O", 0.3254, 0.3463, 0.1132], ["Si", 0.3293, 0.7846, 0.8203], ["O", 0.3337, 0.3925, 0.4663], ["O", 0.559, 0.7996, 0.5732], ["O", 0.6192, 0.277, 0.7138], ["O", 0.0786, 0.8599, 0.1958], ["Hf", 0.9645, 0.0746, 0.58], ["O", 0.9246, 0.9774, 0.7402], ["O", 0.1003, 0.2901, 0.053], ["O", 0.7024, 0.5652, 0.9876], ["O", 0.8312, 0.7858, 0.1616], ["O", 0.7999, 0.0591, 0.5459], ["O", 0.8921, 0.317, 0.2144], ["O", 0.6962, 0.8148, 0.9315], ["Si", 0.0616, 0.3458, 0.5795], ["O", 0.465, 0.7842, 0.7776], ["O", 0.5443, 0.0106, 0.5704], ["O", 0.7271, 0.8897, 0.3624], ["O", 0.1985, 0.9495, 0.3966], ["O", 0.0735, 0.3428, 0.4401], ["O", 0.5291, 0.1915, 0.4441]]}, "structure_after_r2scan": {"lattice_angstrom": [[11.872, -0.118, -0.115], [-0.118, 11.679, 0.113], [-0.115, 0.113, 11.256]], "sites_fractional": [["O", 0.9243, 0.5609, 0.9319], ["Hf", 0.7005, 0.9271, 0.5349], ["O", 0.4049, 0.335, 0.7186], ["O", 0.0613, 0.6415, 0.769], ["Si", 0.577, 0.295, 0.3673], ["Hf", 0.1303, 0.1186, 0.0157], ["O", 0.0362, 0.4773, 0.6172], ["O", 0.6002, 0.4089, 0.4435], ["Hf", 0.4975, 0.3353, 0.0704], ["O", 0.2952, 0.6924, 0.0983], ["O", 0.0039, 0.9259, 0.4932], ["O", 0.2322, 0.8333, 0.7202], ["Si", 0.7932, 0.5461, 0.8852], ["O", 0.679, 0.4057, 0.1393], ["O", 0.5412, 0.3628, 0.9061], ["O", 0.9936, 0.134, 0.4056], ["Hf", 0.156, 0.8705, 0.5672], ["Hf", 0.2193, 0.8623, 0.0967], ["O", 0.3086, 0.8798, 0.935], ["O", 0.2956, 0.6616, 0.869], ["O", 0.6286, 0.6309, 0.2111], ["O", 0.6862, 0.9578, 0.7308], ["O", 0.9613, 0.2511, 0.6313], ["O", 0.4057, 0.0681, 0.7757], ["O", 0.7684, 0.7931, 0.6278], ["Hf", 0.2586, 0.1572, 0.6998], ["Si", 0.0078, 0.6644, 0.8938], ["O", 0.4967, 0.7552, 0.3532], ["O", 0.9329, 0.7781, 0.905], ["O", 0.7857, 0.4222, 0.8272], ["O", 0.1677, 0.3876, 0.2312], ["O", 0.2386, 0.5538, 0.6562], ["O", 0.5023, 0.5208, 0.0788], ["Si", 0.46, 0.7471, 0.4872], ["Si", 0.535, 0.364, 0.764], ["Si", 0.8985, 0.0679, 0.8534], ["O", 0.8094, 0.1607, 0.8094], ["O", 0.1975, 0.4968, 0.0062], ["O", 0.3426, 0.8255, 0.4888], ["O", 0.8839, 0.9774, 0.2184], ["Si", 0.1094, 0.5948, 0.644], ["O", 0.454, 0.6224, 0.5506], ["Hf", 0.7964, 0.8423, 0.8002], ["O", 0.4146, 0.0146, 0.3724], ["O", 0.5477, 0.4979, 0.7072], ["O", 0.321, 0.8472, 0.2439], ["O", 0.3649, 0.5628, 0.2839], ["O", 0.506, 0.7949, 0.071], ["Si", 0.637, 0.5422, 0.1067], ["Hf", 0.9423, 0.8711, 0.0681], ["O", 0.088, 0.1193, 0.2063], ["Si", 0.3236, 0.911, 0.3665], ["Si", 0.4536, 0.0882, 0.4887], ["Hf", 0.3736, 0.4763, 0.6143], ["O", 0.4732, 0.1735, 0.0471], ["O", 0.7883, 0.4643, 0.3351], ["Si", 0.1981, 0.3814, 0.0869], ["Si", 0.2331, 0.6287, 0.9911], ["O", 0.0873, 0.9464, 0.0039], ["Hf", 0.5233, 0.954, 0.75], ["O", 0.1098, 0.695, 0.9903], ["O", 0.1754, 0.2972, 0.6493], ["Si", 0.6044, 0.8765, 0.0204], ["Si", 0.7704, 0.3594, 0.2442], ["O", 0.3444, 0.1278, 0.5542], ["O", 0.0097, 0.1345, 0.8959], ["O", 0.2734, 0.0292, 0.0936], ["Si", 0.7674, 0.8907, 0.2286], ["Hf", 0.7898, 0.3006, 0.7117], ["O", 0.1034, 0.7066, 0.5557], ["O", 0.4828, 0.3278, 0.2653], ["Hf", 0.0341, 0.265, 0.2892], ["O", 0.6703, 0.935, 0.1339], ["O", 0.8519, 0.9748, 0.9525], ["O", 0.7955, 0.3872, 0.5571], ["Si", 0.7278, 0.464, 0.4638], ["Hf", 0.6378, 0.6492, 0.6457], ["O", 0.6932, 0.2583, 0.3055], ["Hf", 0.0327, 0.9854, 0.3182], ["Hf", 0.3856, 0.0585, 0.9616], ["Hf", 0.3328, 0.4086, 0.3017], ["O", 0.1391, 0.0435, 0.6425], ["O", 0.7092, 0.5906, 0.5123], ["O", 0.2493, 0.1482, 0.8893], ["O", 0.539, 0.9744, 0.9356], ["Hf", 0.4631, 0.6819, 0.1975], ["O", 0.7565, 0.6438, 0.7851], ["O", 0.3307, 0.3524, 0.1048], ["Si", 0.32, 0.7939, 0.8224], ["O", 0.3389, 0.3932, 0.4717], ["O", 0.5644, 0.7969, 0.5712], ["O", 0.6245, 0.2819, 0.7054], ["O", 0.074, 0.8569, 0.2022], ["Hf", 0.962, 0.0761, 0.5806], ["O", 0.919, 0.9798, 0.7414], ["O", 0.1117, 0.2888, 0.0403], ["O", 0.7148, 0.5708, 0.9957], ["O", 0.8265, 0.7839, 0.164], ["O", 0.8019, 0.0602, 0.5419], ["O", 0.8913, 0.3125, 0.211], ["O", 0.683, 0.815, 0.9256], ["Si", 0.0609, 0.3437, 0.584], ["O", 0.4467, 0.8031, 0.7713], ["O", 0.5378, 0.0089, 0.5693], ["O", 0.7266, 0.8901, 0.3641], ["O", 0.1967, 0.9494, 0.4004], ["O", 0.0685, 0.342, 0.4404], ["O", 0.532, 0.1925, 0.4466]]}, "run_times": ["r²SCAN and HSE06 on the channel's crystal in our DFT code (4 atoms): 11 s on 16 vCPUs (Intel Xeon).", "melt, quench and vibrations of the glass with PET-MAD, 6 runs (108 atoms): 848 to 2,033 s each on 4 vCPUs (AMD EPYC, Intel Xeon).", "r²SCAN relaxation of the glass in our DFT code, 6 runs (108 atoms): 125 to 521 s each on 16 vCPUs (AMD EPYC, Intel Xeon).", "levels of the glass in our DFT code, once with HSE06 and twice with dielectric-dependent PBE0, 6 runs (108 atoms): 339 to 556 s each on 16 vCPUs (AMD EPYC).", "melt and quench of the insulator on the channel with PET-MAD, 10 runs (291 atoms): 788 to 2,720 s each on 16 vCPUs (AMD EPYC, Intel Xeon).", "r²SCAN relaxation of the stack in our DFT code, 10 runs (381 atoms): 470 to 856 s each on 16 vCPUs (AMD EPYC)."]}